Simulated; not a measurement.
{"formula": "Cs2CrVBr6", "space_group": "C2/m", "property": "effective masses", "method": {"name": "r²SCAN+U+rVV10 without spin–orbit coupling or phonons, as the bare bands' conductivity masses, averaged over each edge's carriers at 300 K", "program": "The DFT code and BoltzTraP2 26.3.1"}, "notes": ["A carrier's mass is the harmonic mean over directions.", "The distance to the next band is the least at one k-point, among the states within 0.1 eV of the edge.", "The masses are averaged over magnetic domains.", "The moments are held in their order, which a real crystal may have lost at 300 K. Another order, even of nearly the same energy, can halve or double a heavy mass.", "Values are capped at 50 mₑ. A heavier mass is only rough, and the interpolation's noise can make it far too light.", "These masses can depend strongly on the U, and with the same U two codes differed by a quarter in one of our tests. Real carriers in such a crystal may hop as small polarons, which are left out.", "The remaining notes are on the crystal's structure and ground state.", "In our tests on five chlorides and bromides, the gap in r²SCAN with a U was up to 1.5 eV too narrow.", "r²SCAN+U+rVV10 can choose the wrong magnetic order, or give one to a crystal that really has none."], "caution": "Some of these results are doubtful; see the notes after them.", "structure": {"cell": {"a": 13.223, "b": 7.438, "c": 6.356, "beta": 91.54}, "sites": [["Cs", "4i", 0.3278, 0, 0.2464], ["Cr", "2a", 0, 0, 0], ["V", "2c", 0, 0, 0.5], ["Br", "4i", 0.1703, 0, 0.7294], ["Br", "8j", 0.0756, 0.243, 0.2443]], "relaxed_in": "r²SCAN+U+rVV10 (U = 1 eV on Cr and 1 eV on V)", "starting_structure": "a calculated one, made by putting other elements into a structure from the Materials Project or the Crystallography Open Database and relaxing it with the learned potential PET-OMat"}, "values": {"electron_mass_mₑ": "over 50", "electron_masses_by_direction_mₑ": {"at 6° from the normal to the ab plane": "over 50", "at 6° from a": "over 50", "along b": "over 50"}, "electron_density_of_states_mass_mₑ": 18, "effective_density_of_conduction_states_at_300_K_per_cm3": 1.9e+21, "distance_to_the_next_conduction_band_of_its_spin_eV": 1.46, "hole_mass_mₑ": 9.7, "hole_masses_by_direction_mₑ": {"at 2° from a": 4.5, "along b": 14, "at 2° from the normal to the ab plane": "over 50"}, "hole_density_of_states_mass_mₑ": 7.6, "effective_density_of_valence_states_at_300_K_per_cm3": 5.3e+20, "distance_to_the_next_valence_band_of_its_spin_eV": 0.28}, "ground_state": {"method": "r²SCAN+U+rVV10", "program": "dft", "energy_above_hull_meV_per_atom": 2, "magnetic_order": "antiferromagnetic", "kind_of_order_is_decided_in_this_method": false}, "notes_on_the_results": {"notes": ["Electrons: 120 mₑ at 6° from the normal to the ab plane, 470 at 6° from a and 790 along b, with a harmonic mean of 260. Their density-of-states mass, with all bands and valleys, is 17.9 mₑ. At the edge's own wavevector, the next band of its spin lies 1.46 eV higher. Among the states within 0.1 eV of the edge, that vertical distance is no smaller.", "Holes: 4.48 mₑ at 2° from a, 14.1 along b and 61 at 2° from the normal to the ab plane, with a harmonic mean of 9.66. Their density-of-states mass, with all bands and valleys, is 7.65 mₑ. At the edge's own wavevector, the next band of its spin lies 0.44 eV lower. Among the states within 0.1 eV of the edge, that vertical distance falls to about 0.28 eV.", "The gap of these bands, 1.33 eV, is well under HSE06's, 2.84, but HSE06 can overstate the gaps of such compounds, so either may be the nearer.", "The magnetic cell is twice as large as the crystal's primitive cell. That folds the bands, so the next band can be the same one, brought from another wavevector.", "The remaining notes are on the crystal's structure and ground state.", "The magnetic order is undecided, since the lowest states are too close to rank with confidence.", "The gap depends on the order: in r²SCAN+U+rVV10 and on the same k-points, another state, with a net moment of 1.0 μB per formula unit, has a gap that is 0.14 eV narrower."], "on_the_method": {"known_error": "We have no test on magnets or on bands as narrow as its electrons' and holes', whose masses depend strongly on the functional and the U, and whose real carriers often hop as small polarons."}}, "run_times": {"this_property": ["r²SCAN+U+rVV10 single point with band energies, 5 runs (20 atoms, 72 k-points, spin-polarised): from 26 s (bands at 1 k-point) to 3.7 min (bands at 166 k-points) on 16 vCPUs, summing to 11 min.", "BoltzTraP2, band interpolation and Boltzmann transport (20 atoms, 8 bands, 176 irreducible k-points): 4 s on 4 vCPUs (AMD EPYC).", "Together these used 2.9 vCPU-hours."]}}